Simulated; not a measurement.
{"formula": "FeRh4Ge2", "space_group": "R-3m", "property": "magnetic moments under pressure", "method": {"name": "r²SCAN, from cells of slightly less and more volume with the shape and atoms relaxed, at 0 K", "program": "dft", "known_error": "In our tests of r²SCAN on three strongly magnetic metals, the net moment's fall with pressure was within 12% of the measured one in two of them, but three times too small in YFe₂, and in 29 crystals whose d ln m/d ln V was 1 or more, another meta-GGA found no magnetic order in half, and typically differed by a factor of two in the rest."}, "notes": ["The remaining notes are on the crystal's structure and ground state.", "r²SCAN can give a metal moments that are too large, or that the real one lacks, and can choose the wrong order."], "values": {"log_moment_slope_with_log_volume": 0.46, "hydrostatic_bulk_modulus_GPa": 204}, "structure": {"cell": {"a": 4.143, "c": 20.378}, "sites": [["Fe", "3a", 0, 0, 0], ["Rh", "6c", 0, 0, 0.1241], ["Rh", "6c", 0, 0, 0.3739], ["Ge", "6c", 0, 0, 0.2451]], "relaxed_in": "r²SCAN", "starting_structure": "a calculated one from the Alexandria database"}, "ground_state": {"method": "r²SCAN", "program": "dft", "energy_above_hull_meV_per_atom": 0, "magnetic_order": "ferromagnetic"}, "notes_on_the_results": {"notes": ["With 2% less and more volume (steps of 0.02 in ln V), and the shape and atoms relaxed, in the same magnetic order, the pressure changes by +4.27 and −3.87 GPa, which is a bulk modulus of 204 GPa. Each 1% of volume changes a by 0.32% and c by 0.37%.", "The integral of the spin density's size, which is 0.70 μB per atom, changes by −0.94% when squeezed and by +0.89% when stretched, so d ln m/d ln V is 0.46. The net moment changes by −0.023 and +0.021 μB per formula unit."]}, "run_times": {"this_property": ["r²SCAN relaxation in a fixed cell, 5 runs (7 atoms, 864 k-points, spin-polarised): from 10 s (1 step) to 23 s (4 steps) on 16 vCPUs (AMD EPYC), summing to 88 s."]}}